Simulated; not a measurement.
{"formula": "CsBi4Te6", "space_group": "C2/m", "property": "relaxed structure and ground state", "method": {"name": "PBE", "program": "dft", "in_general": "The crystal is relaxed with density functional theory in a plane-wave PAW code, using PBE, a GGA functional, with spin. DFT starts from a learned potential's guess (PET-MAD or PET-OMat) where that lies near the starting structure, and from the starting structure too where the guess goes far. A few collinear magnetic orders are tried wherever a moment survives, and the relaxation keeps the starting symmetry unless such an order lowers it. All this is at 0 K, for perfectly ordered crystals, without zero-point energy, spin–orbit coupling, a Hubbard U or long-range dispersion forces.", "caveats": ["Spin–orbit coupling, which is left out, may narrow or close this gap. In our tests on 266 insulators with bismuth, pooled over methods from PBE and r²SCAN to hybrids and G₀W₀, it took 0.45 eV off the gap in the median, and up to 1.7."]}, "structure": {"cell": {"a": 52.762, "b": 4.461, "c": 14.731, "beta": 100.66}, "sites": [["Cs", "4i", 0.0553, 0, 0.0187], ["Cs", "4i", 0.3129, 0, 0.984], ["Bi", "4i", 0.0155, 0, 0.2994], ["Bi", "4i", 0.0409, 0, 0.6403], ["Bi", "4i", 0.1369, 0, 0.2572], ["Bi", "4i", 0.1637, 0, 0.5941], ["Bi", "4i", 0.2647, 0, 0.2424], ["Bi", "4i", 0.2867, 0, 0.5855], ["Bi", "4i", 0.3852, 0, 0.2173], ["Bi", "4i", 0.4094, 0, 0.553], ["Te", "4i", 0.0823, 0, 0.2976], ["Te", "4i", 0.1063, 0, 0.6069], ["Te", "4i", 0.1237, 0, 0.9237], ["Te", "4i", 0.2036, 0, 0.2644], ["Te", "4i", 0.2253, 0, 0.5777], ["Te", "4i", 0.2398, 0, 0.8978], ["Te", "4i", 0.3242, 0, 0.2585], ["Te", "4i", 0.3454, 0, 0.5681], ["Te", "4i", 0.3762, 0, 0.8817], ["Te", "4i", 0.4422, 0, 0.217], ["Te", "4i", 0.4655, 0, 0.5294], ["Te", "4i", 0.4916, 0, 0.8438]], "relaxed_in": "PBE", "starting_structure": "a measured one from the Crystallography Open Database", "before_relaxation": {"space_group": "C2/m", "cell": {"a": 51.68, "b": 4.385, "c": 14.458, "beta": 101.48}, "sites": [["Cs", "4i", 0.0544, 0, 0.0091], ["Cs", "4i", 0.313, 0, 0.984], ["Bi", "4i", 0.015, 0, 0.2875], ["Bi", "4i", 0.0395, 0, 0.636], ["Bi", "4i", 0.1362, 0, 0.2502], ["Bi", "4i", 0.1627, 0, 0.5917], ["Bi", "4i", 0.2647, 0, 0.2411], ["Bi", "4i", 0.2876, 0, 0.5888], ["Bi", "4i", 0.3856, 0, 0.2222], ["Bi", "4i", 0.4115, 0, 0.5632], ["Te", "4i", 0.0799, 0, 0.2845], ["Te", "4i", 0.1043, 0, 0.6001], ["Te", "4i", 0.1235, 0, 0.921], ["Te", "4i", 0.202, 0, 0.2563], ["Te", "4i", 0.2249, 0, 0.5766], ["Te", "4i", 0.2396, 0, 0.9015], ["Te", "4i", 0.3245, 0, 0.2572], ["Te", "4i", 0.3467, 0, 0.5726], ["Te", "4i", 0.3772, 0, 0.891], ["Te", "4i", 0.4426, 0, 0.2194], ["Te", "4i", 0.4678, 0, 0.5388], ["Te", "4i", 0.4924, 0, 0.8594]]}}, "values": {"volume_Å3_per_atom": 38.72, "density_g_per_cm3": 6.76, "formation_energy_eV_per_atom": -0.376, "band_gap_eV": 0.42, "least_direct_gap_eV": 0.44, "magnetic_order": "none"}, "measured": ["Measured at an unlisted temperature: a = 51.680 Å, b = 4.385 Å, c = 14.458 Å and β = 101.48° (Lin et al., Dalton Transactions, 2016; COD 7039715). The relaxed volume is 6.1% larger. In the measured cell, the relaxed fractional coordinates put every atom within 0.23 Å of its measured place."], "notes_on_the_results": {"notes": ["Relaxed CsBi₄Te₆: space group C2/m, 44 atoms in the primitive cell, 38.72 Å³ per atom, 6.76 g/cm³", "Neighbours: Cs1 has 10 Te at 4.09 to 4.44 Å. Cs2 has 9 Te at 3.83 to 4.24 Å. Bi1 and Bi2 have 5 Te at 3.05 to 3.57 Å and 1 Bi at 3.26 Å. Bi3 and Bi5 have 6 Te at 3.02 to 3.50 Å. Bi4, Bi6 and Bi8 have 6 Te at 3.04 to 3.43 Å [BiTe₆ octahedron, uneven bonds, angles 85 to 94°]. Bi7 has 6 Te (1 at 3.01, 2 at 3.02 and 3 at 3.38 Å). Te1 has 4 Bi (1 at 3.05, 2 at 3.11 and 1 at 3.53 Å) and 1 Cs at 4.09 Å. Te2, Te5 and Te8 have 6 Bi at 3.07 to 3.57 Å. Te3, Te6 and Te9 have 2 Bi at 3.02 Å (95° apart) and 3 Cs at 3.83 to 4.27 Å. Te4 has 4 Bi (2 at 3.12, 1 at 3.30 and 1 at 3.50 Å) and 2 Cs at 4.24 Å. Te7 has 4 Bi (3 at 3.10 and 1 at 3.38 Å) and 1 Cs at 3.98 Å. Te10 has 3 Bi (1 at 3.01 and 2 at 3.08 Å) and 2 Cs at 4.15 Å. Te11 has 5 Bi (1 at 3.04, 2 at 3.32 and 2 at 3.38 Å). Te12 has 2 Bi at 3.05 Å (94° apart) and 4 Cs (2 at 4.13 and 2 at 4.44 Å).", "DFT ends in this structure both from the starting structure and from a learned potential's guess.", "Formation energy: −0.376 eV per atom, from bcc Cs (space group Im-3m), rhombohedral Bi (space group R-3m) and trigonal Te (space group P3_121).", "Magnetism: no moments survive from a start with parallel spins.", "Band gap (PBE): 0.42 eV, indirect, from Γ to a point near k = (0.13, 0, −0.13). At their nearest, the two edges' k-points lie 0.06 Å⁻¹ apart. The least direct gap is 0.44 eV, at Γ. Spin–orbit coupling, which is left out, may narrow or close this gap. In our tests on 266 insulators with bismuth, pooled over methods from PBE and r²SCAN to hybrids and G₀W₀, it took 0.45 eV off the gap in the median, and up to 1.7. Here k is in the reciprocal axes of the conventional cell."]}, "run_times": {"this_calculation": ["The learned potential PET-MAD, first guess at the structure, which DFT may not use (44 atoms): 12 s on 4 vCPUs (AMD EPYC).", "PBE single point, 2 runs (44 atoms, spin-polarised): 40 s (20 k-points) and 42 s (10 k-points) on 16 vCPUs.", "PBE relaxation, 3 runs (44 atoms): from 30 s (40 k-points, 2 steps) to 1.7 min (40 k-points, 9 steps) on 16 vCPUs (AMD EPYC), summing to 3.3 min.", "PBE single point with band energies, 5 runs (44 atoms, 40 k-points): from 52 s (bands at 11 k-points) to 2.0 min (bands at 51 k-points) on 16 vCPUs, summing to 6.6 min.", "Together these used 3.0 vCPU-hours."]}}